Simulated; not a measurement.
{"formula": "MgPd12Pt3", "space_group": "P4/mmm", "property": "orbital make-up of the electronic states", "method": {"name": "r²SCAN, with Löwdin's projections of the states", "program": "our DFT code", "known_error": "In our tests on 61 crystals, our DFT code and VASP agreed within 0.05 eV on a centre and 1 point on a share nine times in ten, but another choice of orbitals often changes a share by 10 to 60% of itself, and typically moves a centre by 0.1 eV, or by 0.3 for an early metal's d and 0.7 for a metal's p."}, "notes": ["Our DFT code projects the states on free atoms' orbitals, made orthogonal by Löwdin's method, and our own script averages over energy, so counts and shares are approximate.", "A shell's centre is the mean energy of the middle 80% of its filled states, over all its element's atoms, and its marks are the means around their 10% and 90% points. Its count includes its share of the bonds, so a formally empty shell has one too.", "Energies are from the Fermi level, and states are counted down to −12 eV. A shell may have gaps between its marks, so its centre is a mean and needn't be a level. Weight in a distant band can pull a mark far out, and the centre too.", "Densities of states are of both spins, and are converged to about 5%, except beside narrow peaks and in dips. Those at the Fermi level are averaged over about 0.1 eV, so beside a steep edge they take in its tail.", "The rest of the states lies in shells that aren't named, such as most elements' outer s, or in no orbital, as between the atoms. Most metals' empty p shells aren't projected on, so their neighbours' counts and shares take in part of that weight.", "These states are calculated without spin–orbit coupling, which would split Pt 5d.", "The remaining notes are on the crystal's structure and ground state.", "The magnetic orders were compared without spin–orbit coupling, which is strong on Pt, and can change which is lowest."], "caution": "The crystal's structure or ground state is in some doubt; see the notes after the results.", "structure": {"cell": {"a": 3.903, "c": 15.789}, "sites": [["Mg", "1a", 0, 0, 0], ["Pd", "1c", 0.5, 0.5, 0], ["Pd", "1d", 0.5, 0.5, 0.5], ["Pd", "2h", 0.5, 0.5, 0.2496], ["Pd", "4i", 0, 0.5, 0.1252], ["Pd", "4i", 0, 0.5, 0.3756], ["Pt", "1b", 0, 0, 0.5], ["Pt", "2g", 0, 0, 0.252]], "relaxed_in": "r²SCAN", "starting_structure": "a calculated one from the Alexandria database"}, "values": {"filled_shells": {"Pd 4d": {"electrons_per_atom": 9.3, "centre_eV": -2.63, "lower_mark_eV": -4.8, "upper_mark_eV": -0.6}, "Pt 5d": {"electrons_per_atom": 9.0, "centre_eV": -2.94, "lower_mark_eV": -5.1, "upper_mark_eV": -0.5}}, "states_at_the_fermi_level_per_eV_per_atom": 1.43, "mean_states_per_eV_per_atom_in_ranges_from_the_fermi_level": {"−1.5 to 0 eV": 1.63, "−0.3 to 0 eV": 1.72, "0 to 0.3 eV": 1.02, "0 to 1.5 eV": 0.45}, "shares_at_the_fermi_level_percent": {"Pd 4d": 73, "Pt 5d": 22, "the rest": 5}, "states_at_the_fermi_level_per_eV_per_atom_of_its_element": {"Pd 4d": 1.39, "Pt 5d": 1.69}}, "ground_state": {"method": "r²SCAN", "program": "our DFT code", "energy_above_hull_meV_per_atom": 26, "magnetic_order": "ferromagnetic", "kind_of_order_is_decided_in_this_method": false}, "notes_on_the_results": {"notes": ["Within 1.5 eV of the Fermi level the density of states, per eV and atom and averaged over about 0.1 eV, is highest (1.87) at the lower end of that range. Within 1.5 eV of the Fermi level it is lowest (0.20) at +0.95 eV.", "The remaining notes are on the crystal's structure and ground state.", "The magnetic order is undecided, since the lowest states are too close to rank with confidence. DFT often gives a metal weak moments that the real one lacks, so this one's may not be real.", "Spin–orbit coupling takes the ground state's largest spin moment from 0.36 to 0.15 μB."]}, "run_times": {"this_property": ["Our DFT code, r²SCAN single point with density of states (16 atoms, 243 k-points, 1,445-point k-mesh for the density of states, spin-polarised): 51 s on 16 vCPUs (AMD EPYC)."]}}